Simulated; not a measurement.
{"formula": "Sc2Ni3Si4", "space_group": "Cmce", "property": "relaxed structure and formation energy", "method": {"name": "r²SCAN", "program": "dft", "known_error": "On alloys and other crystals with few anions or none in our tests, it missed measured formation enthalpies by 0.05 eV per atom and volumes by 1.5% on average. Its competing phases and elements may have used any of our builds. Put on one zero, their energies agreed within 0.13 meV per atom in nine of ten, but about one magnetic run in fifty ended in another state."}, "notes": ["A learned potential took the relaxation's first steps, and DFT finished it. No distortion of lower symmetry was looked for, except any that an order of spins or orbitals brings, so the crystal may be unstable against one.", "The hull is built from a list of measured and predicted phases of these elements, in the same method. Most of those were relaxed by a learned potential and then loosely by DFT, which in a few left the potential's cell as it was.", "In our tests the cohesive energies of 22 transition metals missed by 0.4 eV per atom on average, and a compound carries its elements' errors in proportion.", "The states at the Fermi level are averaged over about 0.1 eV.", "A label such as Ni1 counts that element's sites, in the structure's order.", "The formation energy is relative to hcp Sc (ferromagnetic in r²SCAN, unlike the real metal; the moments lower that metal by about 40 meV per Sc atom), ferromagnetic fcc Ni and diamond Si.", "Our list of phases has no other structure of this formula, so none was compared."], "structure": {"cell": {"a": 5.164, "b": 13.71, "c": 6.825}, "sites": [["Sc", "8f", 0, 0.1052, 0.4017], ["Ni", "4a", 0, 0, 0], ["Ni", "8e", 0.25, 0.2677, 0.25], ["Si", "8e", 0.25, 0.4355, 0.25], ["Si", "8f", 0, 0.1791, 0.0191]], "relaxed_in": "r²SCAN", "before_relaxation": {"source": "a calculated one from the Alexandria database", "space_group": "Cmce", "cell": {"a": 5.206, "b": 13.834, "c": 6.854}, "sites": [["Sc", "8f", 0, 0.1049, 0.402], ["Ni", "4a", 0, 0, 0], ["Ni", "8e", 0.25, 0.2682, 0.25], ["Si", "8e", 0.25, 0.4361, 0.25], ["Si", "8f", 0, 0.1789, 0.0206]]}}, "values": {"formation_energy_eV_per_atom": -0.766, "energy_above_hull_meV_per_atom": 25, "cohesive_energy_eV_per_atom": 5.29, "band_gap_eV": 0.0, "states_at_fermi_level_per_eV_per_atom": 0.46, "unenhanced_sommerfeld_coefficient_mJ_per_K2_per_mol_of_atoms": 1.09, "density_g_per_cm3": 5.2, "volume_Å3_per_atom": 13.42, "magnetic_order": "none", "dimensions_of_bonding": 3, "is_polar": false, "nearest_neighbours_Å": {"Ni–Si": 2.3, "Sc–Si": 2.76}, "neighbours": {"Sc": "8 Si at 2.76 to 3.06 Å, 7 Ni at 2.78 to 3.22 Å and 3 Sc (1 at 3.18 and 2 at 3.31 Å)", "Ni1": "6 Si (4 at 2.32 and 2 at 2.46 Å) and 6 Sc (4 at 3.03 and 2 at 3.10 Å) [icosahedron]", "Ni2": "5 Si (1 at 2.30, 2 at 2.36 and 2 at 2.37 Å), 2 Ni at 2.58 Å and 4 Sc (2 at 2.78 and 2 at 3.22 Å)", "Si1": "3 Ni (1 at 2.30 and 2 at 2.32 Å), 4 Si (2 at 2.58 and 2 at 2.74 Å) and 4 Sc (2 at 2.76 and 2 at 2.85 Å)", "Si2": "5 Ni (2 at 2.36, 2 at 2.37 and 1 at 2.46 Å), 2 Si at 2.74 Å and 4 Sc (1 at 2.80, 2 at 2.83 and 1 at 3.06 Å)"}, "lowest_mixture_of_other_formulas": [{"formula": "ScNi2Si2", "space_group": "I4/mmm", "share_of_atoms": 0.556, "formation_energy_eV_per_atom": -0.806, "structure_is_from": "the Materials Project"}, {"formula": "ScNiSi2", "space_group": "Cmcm", "share_of_atoms": 0.444, "formation_energy_eV_per_atom": -0.771, "structure_is_by_analogy": true}], "energy_above_that_mixture_meV_per_atom": 25}, "notes_on_the_results": {"notes": ["The relaxed crystal is itself among the listed phases, one from Alexandria.", "No lower state came from starting with parallel or opposed spins."]}, "run_times": {"relaxation_and_ground_state": ["The learned potential PET-OMat, first guess at the structure, which DFT may not use (18 atoms): 9 s on 4 vCPUs (Intel Xeon).", "r²SCAN single point, 11 runs: from 15 s (18 atoms, 144 k-points, spin-polarised, light settings) to 88 s (36 atoms, 72 k-points, spin-polarised, light settings) on 4 vCPUs, summing to 7.1 min.", "r²SCAN relaxation (18 atoms, 160 k-points, 5 steps): 29 s on 4 vCPUs (AMD EPYC 9R45).", "r²SCAN single point with band energies (18 atoms, 192 k-points, bands at 190 k-points): 69 s on 4 vCPUs (Intel Xeon Platinum 8259CL).", "Together these used 36 vCPU-minutes."]}}